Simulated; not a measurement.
{"formula": "Hf4Co2Ga5", "space_group": "P2/m", "property": "magnetic ground state among collinear orders", "method": {"name": "r²SCAN", "program": "dft", "known_error": "On metals of V to Ni other than oxides and halides in our tests, it told rightly whether a magnet has a net moment or is an antiferromagnet in 82 of 96, made strong magnets' net moments 14% too large on average, and gave moments to 13 of 22 that have no magnetic order. Its competing phases and elements may have used any of our builds. Put on one zero, their energies agreed within 0.13 meV per atom in nine of ten, but about one magnetic run in fifty ended in another state."}, "notes": ["The moments are spins alone, and a site's is that within a sphere whose radius is about 0.4 of its atom's shortest bond.", "A label such as Hf2 counts that element's sites, in the structure's order.", "The values with spin–orbit coupling rest on a further run, with no atom moved and the spins started along c. All the others leave it out.", "r²SCAN puts the magnetic metals Cr, Fe and Co too low in energy beside many of their compounds, so one that has been made can seem unstable, most of all where that element is among its competing phases.", "Plain r²SCAN's moments in the antiferromagnetic metals that we tested were about right where the measured ones are large, but 1 to 2 μB too high where those are about 2 μB or less. Plain r²SCAN also gives moments, small or large, to many metals that have no magnetic order."], "caution": "Some of these results are doubtful; see the notes after them.", "values": {"magnetic_order": "antiferromagnetic", "kind_of_order_is_decided_in_this_method": true, "net_moment_μB_per_formula_unit": 0.0, "site_moments_μB": {"Hf2": [0.05, -0.05], "Co": [0.84, -0.84]}, "with_spin_orbit": {"sizes_of_spin_moments_μB": {"Co": 0.83}}, "without_it_on_the_same_k_points": {"sizes_of_spin_moments_μB": {"Co": 0.84}}, "list_of_orders": [{"order": "spins opposed in all of the Co–Co pairs at 2.56 Å, none at 6.33 Å and all at 6.46 Å", "energy_meV_per_magnetic_atom": -19.9}, {"order": "the ground state's order (spins opposed in all of the Co–Co pairs at 2.56 Å, none at 6.33 Å and none at 6.46 Å)", "energy_meV_per_magnetic_atom": -19.8}, {"order": "spins opposed in all of the Co–Co pairs at 2.56 Å, 1/3 at 6.33 Å and all at 6.46 Å", "energy_meV_per_magnetic_atom": -17.1}, {"order": "spins opposed in all of the Co–Co pairs at 2.56 Å, 1/3 at 6.33 Å and none at 6.46 Å", "energy_meV_per_magnetic_atom": -15.2}, {"order": "parallel spins (0.6 μB on Co)", "energy_meV_per_magnetic_atom": 0}]}, "structure": {"cell": {"a": 6.779, "b": 3.162, "c": 8.643, "beta": 94.37}, "sites": [["Hf", "2m", 0.2676, 0, 0.5559], ["Hf", "2m", 0.3291, 0, 0.1325], ["Co", "2n", 0.429, 0.5, 0.3586], ["Ga", "1b", 0, 0.5, 0], ["Ga", "2n", 0.0519, 0.5, 0.3115], ["Ga", "2n", 0.3203, 0.5, 0.8449]], "relaxed_in": "r²SCAN", "starting_structure": "a calculated one from the Alexandria database"}, "ground_state": {"method": "r²SCAN", "program": "dft", "energy_above_hull_meV_per_atom": 86}, "notes_on_the_results": {"notes": ["By their coarse meshes of k-points, the list's energies can be several meV off.", "Spins are opposed in all of the Co–Co pairs at 2.56 Å and in none at 3.16 Å. The spins form (101) layers 2.2 to 3.0 Å apart, two up and two down.", "This is the lowest state found from 17 collinear starts. The list's distances and energies, per Co, are from rougher runs with fewer k-points, on the structure relaxed from parallel spins. With the two compared states relaxed and with the full k-points, this state lies 20 meV per Co below parallel spins. The order that is lowest in the list ends 0.7 meV per Co above this one. The list leaves out further states, from +0.2 up."]}}